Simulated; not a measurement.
{"formula": "ScAlIrO6", "space_group": "P-31c", "property": "Bader charges", "method": {"name": "r²SCAN, with Bader's analysis of the density", "program": "our DFT code", "known_error": "In our tests on over 100 crystals, our DFT code's and VASP's mean charges of an element differed by 0.01 e in the median, and by about 0.3 e at most, in perchlorates, where our DFT code's match a calculation with all the electrons."}, "notes": ["A Bader charge is not an oxidation state: in a salt it's usually smaller, and in an alloy it also counts how the atoms share the space.", "Our own script averages the atoms' charges, and gives any maximum of the density on a bond between two like atoms of a non-metal or metalloid to those atoms.", "The values leave out spin–orbit coupling.", "The remaining notes are on the crystal's structure and ground state.", "With spin–orbit coupling a gap in r²SCAN is usually too narrow, so it needn't be nearer the real one than the gap without.", "The magnetic orders were compared without spin–orbit coupling, which is strong on Ir, and can change which is lowest.", "r²SCAN can choose the wrong magnetic order, or give one to a crystal that really has none."], "caution": "The crystal's structure or ground state is in some doubt; see the notes after the results.", "values": {"mean_charges_e": {"Sc": 2.19, "Al": 2.59, "Ir": 2.28, "O": -1.18}, "mean_basin_volumes_Å3": {"Sc": 8.6, "Al": 3.1, "Ir": 10.5, "O": 12.3}}, "structure": {"cell": {"a": 4.949, "c": 9.062}, "sites": [["Sc", "2b", 0, 0, 0], ["Al", "2c", "1/3", "2/3", 0.25], ["Ir", "2d", "2/3", "1/3", 0.25], ["O", "12i", 0.005, 0.3534, 0.1365]], "relaxed_in": "r²SCAN", "starting_structure": "a calculated one from the Alexandria database"}, "ground_state": {"method": "r²SCAN", "program": "our DFT code", "energy_above_hull_meV_per_atom": 56, "magnetic_order": "antiferromagnetic", "kind_of_order_is_decided_in_this_method": false}, "notes_on_the_results": {"notes": ["The remaining notes are on the crystal's structure and ground state.", "The magnetic order is undecided, since the states that were compared may fill their orbitals differently.", "The ground state's band edges weren't searched for again with spin–orbit coupling, so its gap with that may be too wide.", "Without a U, the gap in r²SCAN of a compound with moments on an open d shell can be several times too narrow."]}, "run_times": {"this_property": ["Our DFT code, r²SCAN single point with Bader charges (72 atoms, 64 k-points, spin-polarised): 3.4 min on 16 vCPUs (AMD EPYC)."]}}